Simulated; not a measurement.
{"formula": "Sn4(C2O4)(PO4)2", "space_group": "P2_1/c", "property": "surface energy and band edges", "of": {"face": "(0 0 1)", "terminations": ["half a plane of Sn, with O at 0.27 Å beneath it as cut", "half a plane of Sn, with O at 1.00 Å beneath it as cut"]}, "method": {"name": "r²SCAN on a slab, with HSE06 for the band edges that are marked so", "program": "dft", "known_error": "In our tests on ten faces, ionisation energies were on average 0.4 eV off in HSE06 and 0.8 in r²SCAN, and up to 1.1 and 1.7 too low (MgO), and seven faces' affinities 0.3 and 0.4 eV off on average, and up to 0.9 and 1.2; the surface energy is untested."}, "notes": ["The cut leaves half of one plane on each side, and a face that ends in a whole plane can have very different values.", "The slab's two sides differ, so its energy and stress are their means, and any pair of numbers is in the order of the terminations.", "The slab is bare and stoichiometric. A learned potential (PET-OMat) chose its cut and starting positions, from which r²SCAN relaxed it, with its middle held. A reconstruction may have been missed.", "The values leave out spin–orbit coupling.", "The remaining notes are on the crystal's structure and ground state.", "The gap in r²SCAN is typically 20 to 30% too narrow, by our tests."], "caution": "Some of these results are doubtful; see the notes after them.", "values": {"mean_surface_energy_J_per_m2": 0.36, "ionisation_energy_eV": [6.01, 5.88], "electron_affinity_eV": [3.58, 3.44], "ionisation_energy_hse06_eV": [6.32, 6.17], "electron_affinity_hse06_eV": [3.03, 2.88], "mean_tensile_surface_stress_averaged_over_directions_N_per_m": 0.3, "outer_atoms_move_out_from_slab_middle_A": [{"Sn": -0.39}, {"Sn": -0.51}]}, "structure": {"cell": {"a": 4.753, "b": 5.899, "c": 22.227, "beta": 96.16}, "sites": [["Sn", "4e", 0.2309, 0.128, 0.0682], ["Sn", "4e", 0.2512, 0.6589, 0.183], ["C", "4e", 0.4382, 0.5858, 0.0213], ["P", "4e", 0.2242, 0.7322, 0.8268], ["O", "4e", 0.0904, 0.1841, 0.6627], ["O", "4e", 0.2415, 0.5928, 0.2764], ["O", "4e", 0.2663, 0.5121, 0.0558], ["O", "4e", 0.348, 0.5018, 0.8109], ["O", "4e", 0.3648, 0.6692, 0.3867], ["O", "4e", 0.4828, 0.2132, 0.982]], "relaxed_in": "r²SCAN", "starting_structure": "a calculated one from the Materials Project", "slab": {"atoms": 160, "thickness_A": 44.2, "surface_cell": {"a": 7.58, "b": 7.58, "gamma": 77.7}}}, "ground_state": {"method": "r²SCAN", "program": "dft", "energy_above_hull_meV_per_atom": 112, "magnetic_order": "none"}, "notes_on_the_results": {"notes": ["Relaxing moves O atoms by up to 1.5 Å, so the values are of a face that has rearranged, and may no longer end as it was cut.", "The cut breaks 7.1 Sn–O (2.08 to 2.53 Å) bonds per nm², besides 1.8 Sn–O (2.73 Å) contacts, for the two new faces together."]}, "run_times": {"this_property": ["The learned potential PET-OMat, first guess at the structure, which DFT may not use (40 atoms): 26 s on 4 vCPUs (AMD EPYC).", "The learned potential PET-OMat, screening and relaxations of candidate slabs, 5 runs: from 3.7 min (at most 128 atoms, 1 face) to 27 min (at most 128 atoms, 14 faces) on 16 vCPUs, summing to 54 min.", "r²SCAN relaxation in a fixed cell, 6 runs (cell with vacuum): from 78 s (80 atoms, 4 k-points, 10 steps) to 6.1 min (160 atoms, 9 k-points, 13 steps) on 16 vCPUs, summing to 15 min.", "r²SCAN single point, 12 runs: from 18 s (80 atoms, 5 k-points, cell with vacuum) to 3.0 min (160 atoms, 9 k-points, cell with vacuum) on 16 vCPUs, summing to 11 min.", "r²SCAN single point (40 atoms, 25 k-points): 35 s on 4 vCPUs (Intel Xeon Platinum 8259CL).", "r²SCAN single point with band energies, 4 runs: from 5 s (40 atoms, 18 k-points, bands at 1 k-point) to 4.4 min (120 atoms, 12 k-points, bands at 14 k-points, cell with vacuum) on 16 vCPUs (AMD EPYC), summing to 8.7 min.", "HSE06 single point with band energies (40 atoms, 18 k-points, bands at 1 k-point): 81 s on 32 vCPUs (AMD EPYC).", "HSE06 single point, 3 runs (80 atoms, cell with vacuum): from 2.6 min (3 k-points) to 3.5 min (4 k-points) on 16 vCPUs, summing to 9.0 min.", "Together these used 27 vCPU-hours.", "These runs were for 3 cuts of its faces together."]}}